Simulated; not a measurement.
{"series": "Loss of vinyl from Mg(vinyl)Z as a radical, in the gas", "what_changes": "the ligand Z, which stays", "about": "These values are gathered from the members' own records, and the series may have further members that aren't given here. A pair of members is compared in the methods that have both. The methods disagree on it if two put it in opposite orders, each by more than any stated margin, and it's otherwise too close to tell if one is within that margin. Signs are counted likewise. A percentage is null where the mean size is within the margin. Agreement between methods doesn't show that they're right.", "quantities": [{"quantity": "the reaction's enthalpy at 298 K, in kJ/mol", "methods_and_checks": ["Single points, in Gaussian bases, on PBE0-D3(BJ) structures, with shared vibrational and spin–orbit terms. CCSD(T) is in a triple-zeta basis, with MP2's correction to quadruple zeta. A member may never have been made. The check that follows covers only the members that are marked as within it. On 36 measured main-group bond enthalpies (nearly all to H, halogens or alkyls, and none of them to Ga or In), ωB97M-V is off by a mean of 10 kJ/mol (3.1%), and passes the marks that were set beforehand."], "members": [{"member": "MgCp(vinyl) (Z = Cp)", "ωB97M-V": 313.2, "PBE0-D3(BJ)": 286.6, "r²SCAN-D4": 274.2, "ωB97M(2)": 297.8, "CCSD(T)": 303.0}, {"member": "Mg(vinyl)2 (Z = vinyl, vinyl)", "ωB97M-V": 306.3, "PBE0-D3(BJ)": 280.5, "r²SCAN-D4": 269.3, "ωB97M(2)": 297.9, "CCSD(T)": 301.1}, {"member": "Mg(vinyl)Cl (Z = Cl)", "ωB97M-V": 305.2, "PBE0-D3(BJ)": 280.3, "r²SCAN-D4": 268.3, "ωB97M(2)": 291.3, "CCSD(T)": 298.0}], "agreement": {"margin": 4.0, "all methods": {"on_each_member's_sign": {"agree": 3, "disagree": 0}, "on_each_pair's_order": {"agree": 1, "disagree": 0, "too_close_to_tell": 2}}, "PBE0-D3(BJ) against ωB97M-V": {"on_each_member's_sign": {"agree": 3, "disagree": 0}, "on_each_pair's_order": {"agree": 2, "disagree": 0, "too_close_to_tell": 1}, "mean_difference": -25.8, "mean_absolute_difference_as_percent_of_the_mean_size": 8.4, "mean_absolute_difference_in_changes_between_members_as_percent_of_their_mean_size": 21.2}, "r²SCAN-D4 against ωB97M-V": {"on_each_member's_sign": {"agree": 3, "disagree": 0}, "on_each_pair's_order": {"agree": 2, "disagree": 0, "too_close_to_tell": 1}, "mean_difference": -37.6, "mean_absolute_difference_as_percent_of_the_mean_size": 12.2, "mean_absolute_difference_in_changes_between_members_as_percent_of_their_mean_size": 26.3}, "ωB97M(2) against ωB97M-V": {"on_each_member's_sign": {"agree": 3, "disagree": 0}, "on_each_pair's_order": {"agree": 1, "disagree": 0, "too_close_to_tell": 2}, "mean_difference": -12.6, "mean_absolute_difference_as_percent_of_the_mean_size": 4.1, "mean_absolute_difference_in_changes_between_members_as_percent_of_their_mean_size": 87.5}, "CCSD(T) against ωB97M-V": {"on_each_member's_sign": {"agree": 3, "disagree": 0}, "on_each_pair's_order": {"agree": 1, "disagree": 0, "too_close_to_tell": 2}, "mean_difference": -7.53, "mean_absolute_difference_as_percent_of_the_mean_size": 2.4, "mean_absolute_difference_in_changes_between_members_as_percent_of_their_mean_size": 62.5}}}, {"quantity": "the length of the bond that breaks, in Å", "methods_and_checks": ["Relaxed in PBE0-D3(BJ), in the DFT code. On 33 measured gas-phase bond lengths, PBE0-D3(BJ) is off by a mean of 0.009 Å (0.5%), and passes the marks that were set beforehand."], "members": [{"member": "MgCp(vinyl) (Z = Cp)", "PBE0-D3(BJ)": 2.067}, {"member": "Mg(vinyl)2 (Z = vinyl, vinyl)", "PBE0-D3(BJ)": 2.072}, {"member": "Mg(vinyl)Cl (Z = Cl)", "PBE0-D3(BJ)": 2.055}]}]}